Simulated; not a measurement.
{"formula": "CaLa3Ag2", "space_group": "Pmc2_1", "property": "electric field gradients and quadrupole couplings", "method": {"name": "r²SCAN", "program": "dft", "known_error": "In our tests on 74 crystals, 83 quadrupole couplings of various elements lay typically 10% from the measured ones, and within 25% four times in five, though small ones can be far off."}, "notes": ["The gradients are for atoms at rest. Vzz is the tensor's principal value of largest size. A coupling is the size of eQVzz/h, for the isotope's tabulated quadrupole moment Q (Stone, IAEA, INDC(NDS)-0833, 2021). A site's number counts its element's sites in the structure's order."], "caution": "Some of these results are doubtful; see the notes after them.", "values": {"sites": {"Ca": {"Vzz_1e21_V_per_m2": -0.39, "asymmetry": 0.9, "isotope": "43Ca", "quadrupole_coupling_size_MHz": 0.387, "highest_NQR_line_MHz": 0.076}, "La1": {"Vzz_1e21_V_per_m2": -6.35, "asymmetry": 0.8, "Vzz_axis": "along b (towards a neighbouring Ag)", "isotope": "139La", "quadrupole_coupling_size_MHz": 31.6, "highest_NQR_line_MHz": 6.32}, "La2": {"Vzz_1e21_V_per_m2": 5.87, "asymmetry": 0.83, "Vzz_axis": "at 16° to its shortest bond (to Ag)", "isotope": "139La", "quadrupole_coupling_size_MHz": 29.2, "highest_NQR_line_MHz": 5.79}, "La3": {"Vzz_1e21_V_per_m2": 1.89, "asymmetry": 0.37, "Vzz_axis": "along b", "isotope": "139La", "quadrupole_coupling_size_MHz": 9.39, "highest_NQR_line_MHz": 1.98}, "Ag1": {"Vzz_1e21_V_per_m2": 3.42, "asymmetry": 0.1}, "Ag2": {"Vzz_1e21_V_per_m2": -6.19, "asymmetry": 0.22}}}, "structure": {"cell": {"a": 5.266, "b": 9.552, "c": 7.432}, "sites": [["Ca", "2a", 0, 0.067, 0], ["La", "2a", 0, 0.3377, 0.3586], ["La", "2b", 0.5, 0.1736, 0.6659], ["La", "2b", 0.5, 0.4228, 0.0218], ["Ag", "2a", 0, 0.3455, 0.7745], ["Ag", "2b", 0.5, 0.1438, 0.2532]], "relaxed_in": "r²SCAN", "starting_structure": "a calculated one from the Alexandria database"}, "ground_state": {"method": "r²SCAN", "program": "dft", "energy_above_hull_meV_per_atom": 23, "magnetic_order": "none"}, "notes_on_the_results": {"notes": ["At Ca, Ag1 and Ag2, a coarser mesh of k-points may change the gradient by up to a quarter, or by 0.04 × 10²¹ V/m² where it is small.", "Where the asymmetry is near 1, Vzz's sign and axis say little."]}, "run_times": {"this_property": ["r²SCAN single point with electric field gradients, 2 runs (12 atoms): 17 s (240 k-points) and 39 s (540 k-points) on 16 vCPUs (AMD EPYC)."]}}